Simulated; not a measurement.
{"formula": "Ba2SbCl", "space_group": "Pnma", "property": "electric field gradients and quadrupole couplings", "method": {"name": "r²SCAN+rVV10", "program": "our DFT code", "known_error": "In our tests on 74 crystals, 83 quadrupole couplings of various elements lay typically 10% from the measured ones, and within 25% four times in five, though small ones can be far off."}, "notes": ["The gradients are for atoms at rest. Vzz is the tensor's principal value of largest size. A coupling is the size of eQVzz/h, for the isotope's tabulated quadrupole moment Q (Stone, IAEA, INDC(NDS)-0833, 2021). A site's number counts its element's sites in the structure's order.", "Spin–orbit coupling is left out, which can move the gradients at and beside Sb. In our tests it moved some heavy elements' by next to nothing, and Bi's in Bi₂Se₃ by over half.", "The remaining notes are on the crystal's structure and ground state.", "Without spin–orbit coupling, a narrow gap in r²SCAN+rVV10 of a compound of Sb, Te, Hg or Tl can be too wide as well as too narrow."], "values": {"sites": {"Ba1": {"Vzz_1e21_V_per_m2": 10.1, "asymmetry": 0.15, "isotope": "137Ba", "quadrupole_coupling_size_MHz": 57.7, "highest_NQR_line_MHz": 29.0}, "Ba2": {"Vzz_1e21_V_per_m2": 2.15, "asymmetry": 0.71, "isotope": "137Ba", "quadrupole_coupling_size_MHz": 12.3, "highest_NQR_line_MHz": 6.63}, "Sb": {"Vzz_1e21_V_per_m2": -3.99, "asymmetry": 0.78, "isotope": "121Sb", "quadrupole_coupling_size_MHz": 52.3, "highest_NQR_line_MHz": 14.4}, "Cl": {"Vzz_1e21_V_per_m2": -1.3, "asymmetry": 0.52, "Vzz_axis": "along b", "isotope": "35Cl", "quadrupole_coupling_size_MHz": 2.57, "highest_NQR_line_MHz": 1.34}}}, "structure": {"cell": {"a": 8.238, "b": 4.78, "c": 15.899}, "sites": [["Ba", "4c", 0.1508, 0.25, 0.245], ["Ba", "4c", 0.2683, 0.25, 0.4993], ["Sb", "4c", 0.0946, 0.25, 0.8556], ["Cl", "4c", 0.415, 0.25, 0.0957]], "relaxed_in": "r²SCAN+rVV10", "starting_structure": "a guess, made by putting other elements into another crystal's structure, and relaxing or resizing it with learned potentials"}, "ground_state": {"method": "r²SCAN+rVV10", "program": "our DFT code", "energy_above_hull_meV_per_atom": 24, "magnetic_order": "none"}, "notes_on_the_results": {"notes": ["By Löwdin's projections, Cl's p orbital along the axis of Vzz holds 1.84 electrons, and the two across it 1.81 each on average. These counts move charge from anions to cations, so they compare only between sites with like neighbours, and to about 0.03 electron. In our tests an imbalance of under 0.2 electron followed the gradient poorly.", "The remaining notes are on the crystal's structure and ground state.", "An estimate puts this formula's other structure higher. It rests on a stored DFT result in VASP's r²SCAN+rVV10, shifted by a fit to the scale of our DFT code's r²SCAN+rVV10. Only the shift depends on a structure that a learned potential relaxed."]}, "run_times": {"this_property": ["Our DFT code, r²SCAN+rVV10 single point with electric field gradients (16 atoms, 64 k-points): 20 s on 16 vCPUs (Intel Xeon).", "Our DFT code, r²SCAN+rVV10 single point (16 atoms, 64 k-points): 24 s on 16 vCPUs (Intel Xeon).", "Together these used 12 vCPU-minutes."]}}